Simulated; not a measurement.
{"formula": "Y3P2Se", "space_group": "P-3m1", "property": "surface energy and work function", "of": {"face": "(1 0 -1 0)", "termination": "Y (out of YP), with P (out of YP) at 1.16 Å and YSe at 2.32 Å beneath it as cut"}, "method": {"name": "r²SCAN on a slab", "program": "dft", "known_error": "In our r²SCAN tests, work functions were 0.2 eV too low on average and up to 0.7 (37 faces of 16 crystals), and five elements' mean surface energies within 21% of measurement; compounds' are untested."}, "notes": ["The surface stress is rough: in our test on one face of a metal, it went from 0.8 to 1.9 N/m with the mesh and the thickness.", "The cut isn't flat, but goes round some atoms.", "The cut breaks 10.0 Y–P (2.76 to 2.85 Å) and 10.0 Y–Se (2.97 Å) bonds per nm², for the two new faces together.", "The slab is bare and stoichiometric. A learned potential (PET-OMat) chose its cut and starting positions, from which r²SCAN relaxed it. A reconstruction may have been missed, and no other thickness was tried."], "values": {"surface_energy_J_per_m2": 1.44, "work_function_eV": 2.94, "tensile_surface_stress_averaged_over_directions_N_per_m": 0.2, "outer_atoms_move_out_from_slab_middle_A": {"Y": -0.33}}, "structure": {"cell": {"a": 4.028, "c": 9.948}, "sites": [["Y", "1a", 0, 0, 0], ["Y", "2d", "1/3", "2/3", 0.3146], ["P", "2d", "1/3", "2/3", 0.8348], ["Se", "1b", 0, 0, 0.5]], "relaxed_in": "r²SCAN", "starting_structure": "a calculated one from the Open Quantum Materials Database", "slab": {"atoms": 24, "thickness_A": 14.0, "surface_cell": {"a": 4.03, "b": 9.95, "gamma": 90.0}}}, "ground_state": {"method": "r²SCAN", "program": "dft", "energy_above_hull_meV_per_atom": 0, "magnetic_order": "none"}, "run_times": {"this_property": ["The learned potential PET-OMat, first guess at the structure, which DFT may not use (6 atoms): 9 s on 4 vCPUs (AMD EPYC).", "The learned potential PET-OMat, screening and relaxations of candidate slabs, 3 runs (at most 112 atoms): from 27 s (1 face) to 83 s (14 faces) on 16 vCPUs, summing to 2.4 min.", "r²SCAN relaxation in a fixed cell, 3 runs (cell with vacuum): from 23 s (24 atoms, 36 k-points, 4 steps) to 53 s (30 atoms, 27 k-points, 5 steps) on 16 vCPUs, summing to 2.0 min.", "r²SCAN single point, 4 runs: from 15 s (12 atoms, 784 k-points) to 38 s (30 atoms, 70 k-points, cell with vacuum) on 16 vCPUs (AMD EPYC), summing to 1.8 min.", "r²SCAN single point, 2 runs (6 atoms): 2.2 min (1,596 k-points) and 2.3 min (1,610 k-points) on 4 vCPUs (Intel Xeon).", "Together these used 1.9 vCPU-hours.", "These runs were for 3 cuts of its faces together."]}}